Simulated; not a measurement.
{"formula": "HgCd3Te4", "space_group": "P-4m2", "property": "point defect", "of": {"defect": "Hg on Cd's site", "site": ["Cd", "2f", 0.5, 0.5, 0.2501]}, "method": {"name": "r²SCAN+rVV10 supercell at one k-point, searched from several starting structures in PBEsol, corrected for its size, and set against HSE06's band edges", "program": "VASP 6.6.1, with our DFT code for the band edges and the permittivity, and pydefect 0.10.1 for the correction", "known_error": "This sort of defect wasn't checked systematically, but donors' levels deeper than 0.1 eV were 0.4 eV from measured ones on average, and anion vacancies' 0.6 eV; formation energies were 0.5 eV off for Schottky and Frenkel pairs, nearly all in halides, and a like calculation of neutral oxygen vacancies was 0.8 eV off."}, "notes": ["Charges from +2 to −2 were calculated, in a supercell of 48 atoms whose images lie 10.3 Å apart. There, at one mean-value k-point, away from Γ, VASP relaxed 16 defect structures with PBEsol, and then, with r²SCAN+rVV10, the best at each charge that the defect held. A relaxation stops, often at its first step in the second functional, once it is predicted to gain under 4 meV more in the first or 8 meV in the second, and that gain is counted. One that runs out of steps may have up to 50 meV left. The size correction (after Kumagai and Oba) uses a static permittivity of 12.3 to 13.4 by axis. Of two sites it is on the one that is lowest at a charge of 0, by 0.01 eV in PBEsol. Its other charges were started only there, and on another site its levels may differ.", "An electron that might trap itself beside it wasn't sought. Only the nearest neighbours are listed, so longer bonds may be left out.", "The remaining notes are on the crystal's structure and ground state.", "The ground state's two gaps alone don't show whether spin–orbit coupling has inverted the bands.", "Without spin–orbit coupling, a narrow gap in r²SCAN+rVV10 of a compound of Sb, Te, Hg or Tl can be too wide as well as too narrow.", "With spin–orbit coupling a gap in r²SCAN+rVV10 is usually too narrow, unless the bands are inverted, so it needn't be nearer the real one than the gap without."], "structure": {"cell": {"a": 4.611, "c": 13.03}, "sites": [["Hg", "1a", 0, 0, 0], ["Cd", "1d", 0, 0, 0.5], ["Cd", "2f", 0.5, 0.5, 0.2501], ["Te", "2g", 0, 0.5, 0.1256], ["Te", "2g", 0, 0.5, 0.625]], "relaxed_in": "r²SCAN+rVV10", "starting_structure": "a calculated one from the Alexandria database"}, "values": {"host_band_gap_eV": 1.11, "stable_charges": [0], "transition_levels": [], "formation_energy_with_fermi_level_at_valence_band_top_eV": {"+2": 1.01, "0": 0.02}, "formation_energy_with_fermi_level_in_mid_gap_eV": 0.02, "growth_for_these_energies": {"favours_the_defect": "most", "chemical_potentials_from_elements_at_0_K_eV": {"Hg": 0.0, "Cd": -0.71}, "in_equilibrium_with": ["solid HgTe from the Materials Project"]}}, "ground_state": {"method": "r²SCAN+rVV10", "program": "our DFT code", "energy_above_hull_meV_per_atom": 3, "magnetic_order": "none"}, "notes_on_the_results": {"notes": ["Aligned by the mean electrostatic potential, HSE06's valence-band top lies 0.22 eV below r²SCAN+rVV10's, and its conduction-band bottom 0.20 eV above r²SCAN+rVV10's, whose gap is 0.70 eV with the supercell's settings. These values leave out spin–orbit coupling, which narrows the ground state's gap by 0.25 eV. Unless it is said below, a deep level stays put while those edges move, so its depth changes by that edge's shift.", "The defect is neutral at every Fermi level, with no level in the gap. No positive state was found to be stable in the gap (though the crossing (+2/0) lies only 0.50 eV inside the valence band).", "At a charge of 0, it has 4 Te at 2.82 to 2.84 Å, where Cd had 4 Te at 2.82 Å.", "These energies put the crystal 3 meV per atom above its competing phases of other formulas, which is within the functional's error, so it is taken as level with them, which narrows the chemical potentials' range or fixes them."]}, "run_times": {"this_property": ["Our DFT code, r²SCAN single point, 2 runs (8 atoms): 8 s (32 k-points) and 12 s (128 k-points) on 4 vCPUs (AMD EPYC).", "Our DFT code, r²SCAN single point with band energies, 3 runs (8 atoms): from 11 s (100 k-points, bands at 3 k-points) to 29 s (100 k-points, bands at 63 k-points) on 4 vCPUs (AMD EPYC), summing to 52 s.", "Our DFT code, HSE06 single point (8 atoms, 50 k-points): 45 s on 16 vCPUs (AMD EPYC).", "Our DFT code, r²SCAN DFPT Γ-point phonons, permittivity and Born charges with their ground state (8 atoms, 128 k-points, further k-points of its own for the field's response): 83 s on 16 vCPUs (AMD EPYC).", "pydefect, finite-size charge corrections, 14 runs: 2 to 3 s each on 4 vCPUs, summing to 30 s.", "Its runs, timed or not, include those on the perfect crystal, and any on an element, but not those behind its hull of competing phases."]}}